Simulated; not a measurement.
{"formula": "Yb2SiO4(CO3)", "space_group": "P-1", "property": "magnetic ground state among collinear orders", "method": {"name": "r²SCAN", "program": "dft", "known_error": "On compounds of Ce, Yb and the actinides in our tests, it told rightly whether a magnet has a net moment or is an antiferromagnet in 29 of 41, and gave moments to 30 of 43 that have no magnetic order. Its competing phases and elements may have used any of our builds. Put on one zero, their energies agreed within 0.13 meV per atom in nine of ten, but about one magnetic run in fifty ended in another state."}, "notes": ["The moments are spins alone, and a site's is that within a sphere whose radius is about 0.4 of its atom's shortest bond.", "A label such as Yb1 counts that element's sites, in the structure's order.", "The values with spin–orbit coupling rest on a further run, with no atom moved and the spins started along c. All the others leave it out.", "r²SCAN binds trivalent Yb too weakly, by about 0.6 eV for each Yb atom beyond its usual error, and divalent YbCl₂ by 0.4, in our tests against measurement. It also puts Yb's filled 4f levels too high, which narrows the gap of a compound of divalent Yb or closes it.", "Beside the open 4f shell of trivalent Ce, Eu or Yb, the gap in r²SCAN usually opens at the 4f levels, and was 4 to 8 times too narrow in our tests on five oxides."], "caution": "Some of these results are doubtful; see the notes after them.", "structure": {"cell": {"a": 6.397, "b": 6.532, "c": 6.57, "alpha": 95.3, "beta": 116.23, "gamma": 93.2}, "sites": [["Yb", "2i", 0.2483, 0.0833, 0.3009], ["Yb", "2i", 0.2451, 0.3317, 0.8153], ["Si", "2i", 0.2351, 0.8417, 0.7564], ["C", "2i", 0.305, 0.5873, 0.2665], ["O", "2i", 0.0256, 0.2438, 0.4434], ["O", "2i", 0.1553, 0.7141, 0.2505], ["O", "2i", 0.1684, 0.0173, 0.9114], ["O", "2i", 0.233, 0.3991, 0.166], ["O", "2i", 0.3682, 0.6644, 0.9049], ["O", "2i", 0.3915, 0.9642, 0.6578], ["O", "2i", 0.4757, 0.3536, 0.6241]], "relaxed_in": "r²SCAN", "starting_structure": "a guess, made by putting other elements into another crystal's structure, and relaxing or resizing it with learned potentials"}, "values": {"magnetic_order": "antiferromagnetic", "kind_of_order_is_decided_in_this_method": true, "net_moment_μB_per_formula_unit": 0.0, "site_moments_μB": {"Yb1": [0.93, -0.93], "Yb2": [0.95, -0.95]}, "with_spin_orbit": {"sizes_of_spin_moments_μB": {"Yb": 0.86}}, "without_it_on_the_same_k_points": {"sizes_of_spin_moments_μB": {"Yb": 0.94}}, "list_of_orders": [{"order": "the ground state's order (spins opposed in all of the Yb1–Yb1 pairs at 3.45 Å, all of the Yb2–Yb2 pairs at 3.55 Å, none of the Yb1–Yb2 pairs at 3.59 Å and none at 3.79 Å)", "energy_meV_per_magnetic_atom": -0.4}, {"order": "spins opposed in none of the Yb1–Yb1 pairs at 3.45 Å, all of the Yb2–Yb2 pairs at 3.55 Å, all of the Yb1–Yb2 pairs at 3.59 Å and none at 3.79 Å", "energy_meV_per_magnetic_atom": -0.1}, {"order": "spins opposed in none of the Yb1–Yb1 pairs at 3.45 Å, all of the Yb2–Yb2 pairs at 3.55 Å, half of the Yb1–Yb2 pairs at 3.59 Å and half at 3.79 Å", "energy_meV_per_magnetic_atom": -0.1}, {"order": "parallel spins", "energy_meV_per_magnetic_atom": 0}]}, "ground_state": {"method": "r²SCAN", "program": "dft", "energy_above_hull_meV_per_atom": 0}, "notes_on_the_results": {"notes": ["By their coarse meshes of k-points, the list's energies can be several meV off.", "Spins are opposed in all of the Yb1–Yb1 pairs at 3.45 Å and in all of the Yb2–Yb2 pairs at 3.55 Å. The spins form (100) layers 2.9 Å apart, two up and two down.", "This is the lowest state found from 36 collinear starts. The list's distances and energies, per Yb, are from rougher runs with fewer k-points, on the structure relaxed from parallel spins. With the two compared states relaxed and with the full k-points, this state lies 2.8 meV per Yb below parallel spins. The list leaves out further states, from 0.0 up."]}}